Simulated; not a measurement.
{"formula": "C14H12MnN2O6", "space_group": "P2_1/c", "property": "band gap and magnetic moments under pressure", "method": {"name": "r²SCAN+rVV10, from cells of slightly less and more volume with the shape and atoms relaxed, at 0 K", "program": "dft", "known_error": "In our tests of r²SCAN on nine mostly stiff crystals without moments, the gap's dE/d ln V was on average 1.0 eV from the measured one and its dE/dP 7 meV per GPa, though a soft crystal's error per GPa can be many times that, and those tests say nothing of a magnet's slopes."}, "notes": ["The remaining notes are on the crystal's structure and ground state.", "Without a U, the gap in r²SCAN+rVV10 of a compound with moments on an open d shell can be several times too narrow.", "r²SCAN+rVV10 can choose the wrong magnetic order, or give one to a crystal that really has none."], "caution": "Some of these results are doubtful; see the notes after them.", "values": {"gap_slope_with_pressure_meV_per_GPa": null, "gap_slope_with_log_volume_eV": null, "least_direct_gap_slope_with_log_volume_eV": null, "log_moment_slope_with_log_volume": 0.0, "hydrostatic_bulk_modulus_GPa": 11.5}, "structure": {"cell": {"a": 14.626, "b": 6.685, "c": 7.102, "beta": 89.34}, "sites": [["N", "4e", 0.491, 0.0857, 0.9685], ["H", "4e", 0.0322, 0.639, 0.89], ["H", "4e", 0.0779, 0.623, 0.0866], ["H", "4e", 0.2034, 0.6329, 0.3066], ["H", "4e", 0.2608, 0.0048, 0.2912], ["H", "4e", 0.3634, 0.7018, 0.4037], ["H", "4e", 0.4214, 0.0744, 0.3957], ["Mn", "2a", 0, 0, 0], ["C", "4e", 0.1282, 0.2268, 0.7322], ["C", "4e", 0.2232, 0.1857, 0.7919], ["C", "4e", 0.2517, 0.5116, 0.3237], ["C", "4e", 0.2841, 0.1561, 0.317], ["C", "4e", 0.34, 0.5506, 0.3791], ["C", "4e", 0.3727, 0.1943, 0.3738], ["C", "4e", 0.4006, 0.109, 0.9068], ["O", "4e", 0.0688, 0.714, 0.9806], ["O", "4e", 0.0698, 0.083, 0.743], ["O", "4e", 0.1077, 0.1019, 0.1748]], "relaxed_in": "r²SCAN+rVV10", "starting_structure": "a measured one from the Crystallography Open Database"}, "ground_state": {"method": "r²SCAN+rVV10", "program": "dft", "energy_above_hull_meV_per_atom": 212, "band_gap_eV": 0.98, "magnetic_order": "antiferromagnetic"}, "notes_on_the_results": {"notes": ["With 2% less and more volume (steps of 0.02 in ln V), and the shape and atoms relaxed, in the same magnetic order, the pressure changes by +0.24 and −0.22 GPa, which is a bulk modulus of 11.5 GPa. Each 1% of volume changes a by 0.48%, b by 0.48% and c by 0.02%, and the angles too.", "The r²SCAN+rVV10 gap changes by 0 meV when squeezed and by +16 meV when stretched. Those make no single slope. The squeezed side alone gives a dE/d ln V of 0.02 eV and the stretched side 0.82, and neither counts as a result.", "The least direct gap changes by −1 meV when squeezed and by +16 meV when stretched. Those make no single slope. The squeezed side alone gives a dE/d ln V of 0.05 eV and the stretched side 0.80, and neither counts as a result.", "The integral of the spin density's size, which is 0.14 μB per atom, changes by +0.01% when squeezed and by 0.00% when stretched, so d ln m/d ln V is 0.00."]}, "run_times": {"this_property": ["r²SCAN+rVV10 relaxation in a fixed cell, 9 runs (70 atoms, 60 k-points, spin-polarised): from 77 s (5 steps) to 8.6 min (6 steps) on 16 vCPUs, summing to 29 min.", "r²SCAN+rVV10 single point with band energies, 3 runs (70 atoms, 60 k-points, bands at 29 k-points, spin-polarised): 36 s to 2.7 min each on 16 vCPUs, summing to 4.2 min.", "Together these used 8.9 vCPU-hours."]}}